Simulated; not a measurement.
{"formula": "Ca4Ir7As6", "space_group": "Im-3m", "property": "relaxed structure and formation energy", "method": {"name": "r²SCAN", "program": "our DFT code", "known_error": "On compounds other than oxides and halides in our tests, it missed measured formation enthalpies by 0.06 eV per atom and volumes by 1.6% on average. Its competing phases and elements may have used any of our builds. Put on one zero, their energies agreed within 0.13 meV per atom in nine of ten, but about one magnetic run in fifty ended in another state."}, "notes": ["A learned potential took the relaxation's first steps, and DFT finished it. No distortion of lower symmetry was looked for, except any that an order of spins or orbitals brings, so the crystal may be unstable against one.", "The values with spin–orbit coupling rest on a further run, with no atom moved. All the others leave it out. In our tests on six compounds, our DFT code and VASP differed by 0.01 eV per atom on average in the coupling's effect on the formation energy.", "The hull is built from a list of measured and predicted phases of these elements, in the same method. Most of those were relaxed by a learned potential and then loosely by DFT, which in a few left the potential's cell as it was.", "In our tests the cohesive energies of 22 transition metals missed by 0.4 eV per atom on average, and a compound carries its elements' errors in proportion.", "The states at the Fermi level are averaged over about 0.1 eV.", "A label such as Ir1 counts that element's sites, in the structure's order.", "The formation energy is relative to fcc Ca, fcc Ir and black As (not its usual form).", "Our list of phases has no other structure of this formula, so none was compared."], "values": {"formation_energy_eV_per_atom": -0.743, "energy_above_hull_meV_per_atom": 8, "cohesive_energy_eV_per_atom": 5.18, "band_gap_eV": 0.0, "states_at_fermi_level_per_eV_per_atom": 0.45, "unenhanced_sommerfeld_coefficient_mJ_per_K2_per_mol_of_atoms": 1.07, "density_g_per_cm3": 11.19, "volume_Å3_per_atom": 17.07, "magnetic_order": "none", "formation_energy_with_spin_orbit_eV_per_atom": -0.721, "band_gap_with_spin_orbit_eV": 0.0, "states_at_fermi_level_with_spin_orbit_per_eV_per_atom": 0.44, "dimensions_of_bonding": 3, "is_polar": false, "nearest_neighbours_Å": {"Ir–As": 2.56, "Ca–Ir": 2.95}, "neighbours": {"Ca": "6 Ir at 2.95 Å and 6 As at 3.01 Å [CaAs₆ octahedron, angles 78 to 102°]", "Ir1": "6 As at 2.68 Å [IrAs₆ octahedron]", "Ir2": "4 As at 2.56 Å, 4 Ir at 2.95 Å and 4 Ca at 2.95 Å", "As": "5 Ir (4 at 2.56 and 1 at 2.68 Å) and 4 Ca at 3.01 Å"}, "lowest_mixture_of_other_formulas": [{"formula": "Ca4Ir8As7", "space_group": "P2_1/m", "share_of_atoms": 0.898, "formation_energy_eV_per_atom": -0.728, "structure_is_from": "the Materials Project"}, {"formula": "Ca4As3", "space_group": "Pbam", "share_of_atoms": 0.051, "formation_energy_eV_per_atom": -1.372, "structure_is_from": "the Materials Project"}, {"formula": "CaIr2", "space_group": "P6_3/mmc", "share_of_atoms": 0.05, "formation_energy_eV_per_atom": -0.545, "structure_is_by_analogy": true}], "energy_above_that_mixture_meV_per_atom": 8}, "structure": {"cell": {"a": 8.341}, "sites": [["Ca", "8c", 0.25, 0.25, 0.25], ["Ir", "2a", 0, 0, 0], ["Ir", "12d", 0.25, 0, 0.5], ["As", "12e", 0.3213, 0, 0]], "relaxed_in": "r²SCAN", "before_relaxation": {"source": "a guess, made by putting other elements into another crystal's structure, and relaxing or resizing it with learned potentials", "space_group": "Im-3m", "cell": {"a": 8.343}, "sites": [["Ca", "8c", 0.25, 0.25, 0.25], ["Ir", "2a", 0, 0, 0], ["Ir", "12d", 0.25, 0, 0.5], ["As", "12e", 0.3208, 0, 0]]}}, "notes_on_the_results": {"notes": ["Through its 6 As, Ca shares faces with 2 Ir, edges with 6 Ca and 6 Ir, and corners with 6 Ca (Ca–As–Ca 157°) and 12 Ir. Through its 6 As, Ir1 shares faces with 8 Ca, and corners with 24 Ir (Ir–As–Ir 126°). Through its 4 As, Ir2 shares edges with 4 Ca and 6 Ir, and corners with 8 Ca and 4 Ir (Ir–As–Ir 126°).", "The relaxed crystal is itself among the listed phases, one built by analogy with a form of Mg₄Ir₇As₆.", "No lower state came from starting with parallel or opposed spins."]}, "run_times": {"relaxation_and_ground_state": ["The learned potential PET-MAD, first guess at the structure, which DFT may not use (17 atoms): 11 s on 4 vCPUs (Intel Xeon).", "Our DFT code, r²SCAN single point, 8 runs (17 atoms): from 9 s (5×5×5 k-mesh, light settings) to 20 s (5×5×5 k-mesh, spin-polarised, light settings) on 4 vCPUs (AMD EPYC), summing to 2.0 min.", "Our DFT code, r²SCAN single point, 2 runs (34 atoms, spin-polarised, light settings): 16 s (54 k-points) and 33 s (108 k-points) on 16 vCPUs (AMD EPYC).", "Our DFT code, r²SCAN relaxation (17 atoms, 5×5×5 k-mesh, 4 steps): 9 s on 16 vCPUs (AMD EPYC).", "Our DFT code, r²SCAN single point with band energies (17 atoms, 6×6×6 k-mesh, bands at 47 k-points): 9 s on 16 vCPUs (AMD EPYC).", "Our DFT code, r²SCAN single point with density of states (17 atoms, 4×4×4 k-mesh, 8×8×8 k-mesh for the density of states): 23 s on 4 vCPUs (AMD EPYC).", "Our DFT code, r²SCAN+SOC single point with density of states (17 atoms, 4×4×4 k-mesh, 8×8×8 k-mesh for the density of states): 20 s on 16 vCPUs (AMD EPYC).", "Together these used 34 vCPU-minutes."]}}